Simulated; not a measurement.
{"formula": "Na2CoHfF8", "space_group": "Cmmm", "property": "band gap", "method": {"name": "HSE06, without phonons or spin–orbit coupling, but for the values that name the coupling", "program": "dft", "known_error": "In our tests on 44 magnetic insulators of 3d metals, HSE06 missed the measured gap, mostly an edge of absorption, by 0.7 eV on average, and was usually too wide."}, "notes": ["The least direct gap is taken within one spin.", "Excitations within a partly filled d shell can absorb light far below this gap.", "That is with the moments along c, and is only an estimate, since a magnet's band edges may be other states in the two methods.", "Coordinates of k are in the reciprocal axes of the conventional cell.", "The remaining notes are on the crystal's structure and ground state.", "r²SCAN+U can choose the wrong magnetic order, or give one to a crystal that really has none."], "caution": "The crystal's structure or ground state is in some doubt; see the notes after the results.", "structure": {"cell": {"a": 6.931, "b": 7.249, "c": 6.594}, "sites": [["Na", "4k", 0, 0, 0.2358], ["Co", "2b", 0.5, 0, 0], ["Hf", "2c", 0.5, 0, 0.5], ["F", "4g", 0.2268, 0, 0], ["F", "4h", 0.2129, 0, 0.5], ["F", "8n", 0, 0.3176, 0.2691]], "relaxed_in": "r²SCAN+U (U = 2.3 eV on Co)", "starting_structure": "a calculated one from the Alexandria database"}, "values": {"band_gap_eV": 5.03, "gap_type": "indirect, but nearly direct", "valence_top_at": "Γ", "conduction_bottom_at": "zone-boundary point k = (0, 1, 0)", "least_direct_gap_eV": 5.05, "least_direct_gap_at": "zone-boundary point k = (0, 1, 0)", "band_gap_with_spin_orbit_eV": 5.03, "sizes_of_the_largest_moments_within_atomic_spheres_μB": {"Co": 2.57}}, "ground_state": {"method": "r²SCAN+U", "program": "dft", "energy_above_hull_meV_per_atom": 73, "band_gap_eV": 3.75, "band_gap_with_spin_orbit_eV": 3.75, "magnetic_order": "ferromagnetic", "kind_of_order_is_decided_in_this_method": false}, "notes_on_the_results": {"notes": ["Both edges belong to the minority spin.", "Spin–orbit coupling doesn't change the gap in r²SCAN+U on this structure, and so is taken not to change HSE06's.", "The remaining notes are on the crystal's structure and ground state.", "The magnetic order is undecided, since the lowest states are too close to rank with confidence."]}, "run_times": {"this_property": ["HSE06 single point with band energies (12 atoms, 32 k-points, bands at 1 k-point, spin-polarised): 25 s on 16 vCPUs (Intel Xeon)."]}}